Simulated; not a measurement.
{"formula": "Bi2Te3", "space_group": "C2/m", "property": "point defect", "of": {"defect": "O on Te's site", "site": ["Te", "4i", 0.3641, 0, 0.5049]}, "method": {"name": "HSE06 supercell at one k-point, with the atoms held where r²SCAN+rVV10 left them after a search in PBEsol, and corrected for its size", "program": "VASP 6.6.1, with our DFT code for the band gap and the permittivities, and pydefect 0.10.1 for the correction", "known_error": "This sort of defect wasn't checked systematically, but donors' levels deeper than 0.1 eV were 0.3 eV from measured ones on average, and anion vacancies' 0.5 eV."}, "notes": ["An electron that might trap itself beside it wasn't sought. Only the nearest neighbours are listed, so longer bonds may be left out.", "The remaining notes are on the crystal's structure and ground state.", "Without spin–orbit coupling, the gap in r²SCAN+rVV10 of a compound of Pb, Bi or Po can be far wider than the real one, as it is in PbTe and Bi₂Te₃.", "With spin–orbit coupling a gap in r²SCAN+rVV10 is usually too narrow, so it needn't be nearer the real one than the gap without."], "caution": "Some of these results are doubtful; see the notes after them.", "values": {"host_band_gap_eV": 0.54, "stable_charges": [2, 0], "transition_levels": [{"charges": "+2/0", "above_valence_band_eV": 0.11, "below_conduction_band_eV": 0.43}]}, "structure": {"cell": {"a": 15.743, "b": 4.322, "c": 10.221, "beta": 94.42}, "sites": [["Bi", "4i", 0.0225, 0, 0.2891], ["Bi", "4i", 0.2319, 0, 0.6937], ["Te", "4i", 0.1737, 0, 0.1364], ["Te", "4i", 0.3641, 0, 0.5049], ["Te", "4i", 0.4288, 0, 0.1387]], "relaxed_in": "r²SCAN+rVV10", "starting_structure": "a calculated one from the Materials Cloud three-dimensional crystals database, as copied in the data set Massive Atomic Diversity"}, "ground_state": {"method": "r²SCAN+rVV10", "program": "our DFT code", "energy_above_hull_meV_per_atom": 66, "magnetic_order": "none"}, "notes_on_the_results": {"notes": ["Charges from +2 to −2 were calculated, in a supercell of 50 atoms whose images lie 10.2 Å apart. There, at one mean-value k-point, away from Γ, VASP relaxed 17 defect structures with PBEsol, and then, with r²SCAN+rVV10, the best at each charge that the defect held. A relaxation stops, often at its first step in the second functional, once it is predicted to gain under 4 meV more in the first or 8 meV in the second, and that gain is counted. One that runs out of steps may have up to 50 meV left. The size correction (after Kumagai and Oba) uses a static permittivity of 20 to 104 by axis, from our DFT code's perturbation theory with r²SCAN. That functional gives this crystal a direct gap of only 0.52 eV, so the permittivity is a rough one, from a coarse k-mesh that avoids the points of high symmetry. Of three sites it is on the one that is lowest at a charge of 0, by 0.12 and 0.16 eV in PBEsol. Its other charges were started only there, and on another site its levels may differ.", "VASP then ran HSE06 on three of the defect's structures and on the perfect cell, with the atoms held. Those are the states that were stable in r²SCAN or might become so, and the hybrid hasn't tested any other charge. The valence-band top is the perfect cell's highest level, moved by r²SCAN's step from its k-point to the true top, and the gap of 0.5 eV is HSE06's by our DFT code. Spin–orbit coupling is left out, and may narrow that gap by up to about 1 eV.", "As the Fermi level rises through the gap, the defect's charge goes from +2 to 0. (+2/0) lies 0.11 eV above the valence-band top and 0.43 eV below the conduction-band bottom. It takes more than one electron at once (negative U), and there the charge +1 lies at most 0.11 eV higher (as 0 with a free hole). No negative state was found to be stable in the gap (though the crossing (0/−2) lies only 0.27 eV inside the conduction band).", "Counting from the valence-band top, the study from r²SCAN+rVV10's energies, in the same gap, has (+2/0) at 0.09 eV.", "At a charge of 0, it has 3 Bi at 2.17 to 2.37 Å, where Te had 5 Bi at 2.95 to 3.42 Å (of which 2 Bi are now 4.47 Å away), and lies 1.2 Å off the site. At a charge of +2, it has 3 Bi at 2.18 to 2.40 Å, where Te had 5 Bi at 2.95 to 3.42 Å (of which 2 Bi are now 4.05 to 4.11 Å away), and lies 1.0 Å off the site.", "At a charge of −2 at least one starting structure didn't settle, or rearranged the whole cell, and is left out. That near the valence-band top, and at so high a charge, (+2/0) may not lie in the gap at all, given the error of the correction for the cell's size.", "The remaining notes are on the crystal's structure and ground state.", "The crystal lies 66 meV per atom above another structure of this formula, a measured one (COD 9012064) in space group R-3m."]}, "run_times": {"this_property": ["Our DFT code, r²SCAN single point, 2 runs (10 atoms): 9 s (36 k-points) and 16 s (120 k-points) on 4 vCPUs (AMD EPYC).", "Our DFT code, r²SCAN single point with band energies, 3 runs (10 atoms, 81 k-points): from 9 s (bands at 47 k-points) to 14 s (bands at 132 k-points) on 16 vCPUs, summing to 35 s.", "Our DFT code, r²SCAN single point with band energies, 2 runs (10 atoms): 14 s (60 k-points, bands at 4 k-points) and 16 s (81 k-points, bands at 20 k-points) on 4 vCPUs (AMD EPYC).", "Our DFT code, HSE06 single point with band energies (10 atoms, 60 k-points, bands at 8 k-points): 5.0 min on 16 vCPUs (Intel Xeon).", "Our DFT code, r²SCAN DFPT permittivity and Born charges with their ground state (10 atoms, 30 k-points): 2.4 min on 16 vCPUs (AMD EPYC).", "Our DFT code, r²SCAN DFPT Γ-point phonons with their ground state (10 atoms, 30 k-points): 7.5 min on 16 vCPUs (AMD EPYC).", "pydefect, finite-size charge corrections, 18 runs: 2 to 3 s each on 4 vCPUs, summing to 47 s.", "Its runs, timed or not, include those on the perfect crystal, and the semilocal search for the defect's structures."]}}